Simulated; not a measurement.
{"subject": "A step of wet etching: the Ga–N bond of Ga(OH)₂(H₂O)–NHGa(OH)₂(H₂O), attacked in water by HBr, with 3 further water molecules", "context": "The cluster is a free molecule that stands for one site of GaN, with no lattice to hold it. A metal starts with at most four neighbours here, fewer than it has in many solids, and so may react far more easily than its film. Its levels include its uptake of water, which is taken to be fast, so they aren't like for like with a nonmetal's. It can take up only the case's own few waters, which it shares with any second metal, so it may still have too few. The etchant is met in hydrobromic acid. Clusters and etchants are crossed systematically, so this needn't be a workable etch, and one step's rate isn't a film's etch rate.", "cluster_smiles": "[OH][Ga]([OH])(<-[OH2])[NH:2][Ga:1]([OH])([OH])<-[OH2]", "etchant_smiles": "[BrH:3]", "numbered_atoms": "1 is the centre, 2 leaves it, and 3 or an atom like it attacks. Protons on N, O, S and halogens are free to move, so the names are of the starting forms.", "total_charge": 0, "method": {"search": "A learned potential (OrbMol-v2), with a correction for the solvent that we fitted to DFT, searched at random for the complexes, intermediates and saddles, with protons passing directly or by way of the other molecules. It kept only paths on which the named etchant breaks the named bond, though a water may bind the centre too, and which leave the cluster's other bonds whole. So an attack by another of the molecules, on another bond or on a capping group may be faster. It also left out structures with a further bridge to a metal, which can be much lower. Most of that search ran on a quicker network that we taught to copy the potential, which then refined the lowest. A second search tried more of the waters on each metal, and other ways of sharing them and their protons, at the minima and saddles of the likelier paths, and a third did so again at those that then seemed to decide the barrier. DFT converged those that seemed clearly lower, and ωB97M-V chose among them. B3LYP-D4 binds each of a metal's ligands about 10 kJ/mol more weakly than ωB97M-V. That, and its liking for H₃O⁺, were then allowed for in choosing those forms, the paths and the side wells. All structures are closed shells, so no path by way of radicals, or of the solid's own electrons and holes, was searched.", "structures_and_vibrations": "B3LYP-D4 in PySCF, in a C-PCM continuum of water with SMD's radii (but at least 2 Å for metals), then converged the lowest candidates, followed each saddle downhill to both its ends by relaxations in short steps, and gave the vibrations, by differences of its forces. Its basis is def2-SVP on H to F, and def2-TZVP on heavier atoms without the main groups' f functions, with diffuse functions on N, chalcogens and halogens. Every structure, vibration and energy here is from DFT or beyond. ", "energies": "Final energies are single points by PySCF, in the def2-TZVPD basis with density fitting, in SMD's continuum of water at 25 °C, with SMD18's radii for Br and I and at least 2 Å for each metal. Elements past Kr have def2's scalar-relativistic core potentials, and there is no other relativity, no spin–orbit coupling and no counterpoise correction. The second continuum is C-PCM, with 1.2 times the van der Waals radii (1.32 Å for H, and at least 2.4 Å for metals) and no surface tensions. The values in a vacuum are on the same structures. There most ions with two or more negative charges don't bind their last electrons, which only the basis holds in. CCSD(T) is a composite estimate of its basis limit in a vacuum, with ωB97M-V's solvation energy added: Hartree–Fock in quadruple zeta, MP2's correlation extrapolated from triple and quadruple zeta (both by PySCF), and Psi4's DLPNO-CCSD(T) less its local MP2 in triple zeta, with its normal cut-offs, but for a tight one on pairs and looser ones on triples. The bases are jun-cc-pV(n+d)Z for H, B to F and Al to Cl, cc-pwCVnZ for the d block, and aug-cc-pwCVnZ less its highest diffuse shell for the heavier p block, with core potentials from Cu on. The d block's outer cores and the heavier p block's d shells are correlated, and other cores are frozen. On 14 small reactions of ours, the local approximation was 0.014 eV (0.6% of their mean size) from canonical CCSD(T) on average, and at most 0.04 eV (3%), and bound every complex a little too weakly.", "charges_and_bond_orders": "Charges, Wiberg's bond orders (both in intrinsic atomic orbitals) and frontier levels are ωB97M-V's in SMD. Atoms are numbered by their lines in that point's own structure, and angles are in degrees.", "free_energies": "A free energy adds to each method's energy the zero-point and thermal terms of a rigid rotor and harmonic oscillator, with Grimme's free-rotor entropy for soft modes, at 1 mol/L. Each state is the lowest arrangement that was found for it, with no symmetry number or entropy of conformers, so values are for one bond. Changes of conformer and of hydrogen bonds, the moves of protons away from an intermediate's centre or within the reactants' and products' complexes, and a metal's uptake of water are all taken to be fast.", "barriers_and_rates": "The barrier is the largest rise in free energy along the path, from the separate reactants, their complex, or any intermediate that is reached before that rise's top. B3LYP-D4, with estimated thermal terms, judges which minima off the path are so reached. But where such a minimum seemed deep enough to raise the barrier, and its way in lay within about 30 kJ/mol of that top, ωB97M-V at 25 °C settles it for all methods. Every method's barrier is along the path that is lowest by ωB97M-V, which needn't be its own lowest. Rates are Eyring's, with no tunnelling or recrossing. The continuum is that of pure water at 25 °C at every temperature, which is a rough stand-in for a hot or concentrated bath, and its own entropy is counted in the energy. Bringing molecules together costs a gas's entropy here, so a barrier from the separate reactants probably grows too fast with temperature, by roughly 15 kJ/mol in 100 K, and these rates give no reliable activation energy."}, "known_errors": "These calculations missed their check against measurements, in every method. On 31 measured rates of molecules in water, ωB97M-V's barriers are 13 kJ/mol (17%) off on average, which is over a hundredfold in rate. It orders 49 of 53 clearly different pairs of molecules' rates rightly, but its differences are about as far off as the measured ones are large. Against 19 etch rates of Si, Ge and their compounds, each taken as one site's barrier, it's 27 kJ/mol (30%) off, and orders only 16 of 21 clear pairs rightly, so it doesn't predict selectivities. Its 22 activation energies are 30 kJ/mol (51%) too low on average. No molecule tested an oxidation, fluoride's attack on Si, or any bond of Si or Ge but Si–O, and nothing tested HfO₂, ZrO₂, a low-k film or any III–V compound but AlN. For metals, ωB97M-V's barriers are 15 kJ/mol (29%) too low on average for eight exchanges on dissolved Al and Ga. Against nine etch rates of metals' oxides they are 44 (54%) too low, and order only 8 of 14 clear pairs rightly. In our own tests, three new searches in place of the one, with an earlier and less thorough way of following them up, moved 102 barriers by 4 kJ/mol (6%) on average, 13 of them by over 10, and by at most 26. Converging and vibrating the structures again in a triple-zeta basis on every atom moved 21 smaller cases' barriers by 1.2 kJ/mol (1.4%) on average, and by at most 4. The forces leave out the grid's response. Adding it, on a finer grid, moved 34 structures' free energies by 0.3 kJ/mol on average (0.4% of a typical barrier), and by at most 3.", "separate_reactants": {"about": "The zero of every level is the cluster alone at 1 mol/L, and the etchant together with its waters at 1 mol/L, each in the continuum. That leaves out the coming together of Br⁻ and H₃O⁺ from a dilute bath, whose free energy is +25 kJ/mol by ωB97M-V at 1 mol/L, from three waters round each. The cluster's form has NH₂(Ga)(Ga) and OH(Ga) in place of the named form's NH(Ga)(Ga) and OH₂(Ga), since none was found that is clearly lower by ωB97M-V. Its metal has taken up no more water there, so the other levels include any that it then binds.", "cluster": {"centre": "Ga6", "centre's_charge": 1.39, "centre's_neighbours": [{"atoms": "Ga6–N5", "group": "NH₂(Ga), which leaves", "length_ang": 1.963, "bond_order": 0.54, "charge": -0.96, "hydrogen_bonds_accepted": 0}, {"atoms": "Ga6–O7", "group": "OH₂", "length_ang": 1.975, "bond_order": 0.42, "charge": -0.71, "hydrogen_bonds_accepted": 0, "angle_from_the_leaving_atom": 96}, {"atoms": "Ga6–O8", "group": "OH", "length_ang": 1.833, "bond_order": 0.71, "charge": -0.95, "hydrogen_bonds_accepted": 0, "angle_from_the_leaving_atom": 109}, {"atoms": "Ga6–O9", "group": "OH", "length_ang": 1.825, "bond_order": 0.74, "charge": -0.92, "hydrogen_bonds_accepted": 0, "angle_from_the_leaving_atom": 119}], "highest_filled_eV": -10.765, "lowest_empty_eV": 0.337}, "etchant_with_its_waters": {"molecules": "Br⁻ + H₃O⁺ + 2 H₂O", "highest_filled_eV": -9.061}}, "mechanism": "binding first: the metal takes a new group, beside its waters or in place of one, and the bond breaks afterwards", "lowest_path_found": [{"point": "the reactants' complex", "molecules": "Ga₂H₁₂NO₇⁺ + Br⁻ + 2 H₂O", "free_energy_at_25_C_kJ_per_mol": {"ωB97M-V": -35.3, "PBE0-D3(BJ)": -33.4, "r²SCAN-D4": -36.6, "LC-ωPBE-D3(BJ)": -31.3, "ωB97M-V in C-PCM": -44.9}, "energy_without_thermal_terms_by_ωB97M-V_kJ_per_mol": -107.4, "centre": "Ga6", "centre's_charge": 1.37, "centre's_neighbours": [{"atoms": "Ga6–N5", "group": "NH₂(Ga), which leaves", "length_ang": 1.979, "bond_order": 0.52, "charge": -0.95, "hydrogen_bonds_accepted": 0}, {"atoms": "Ga6–O7", "group": "OH", "length_ang": 1.853, "bond_order": 0.66, "charge": -0.88, "hydrogen_bonds_accepted": 1, "angle_from_the_leaving_atom": 109}, {"atoms": "Ga6–O8", "group": "OH", "length_ang": 1.876, "bond_order": 0.59, "charge": -0.86, "hydrogen_bonds_accepted": 1, "angle_from_the_leaving_atom": 107}, {"atoms": "Ga6–O9", "group": "OH", "length_ang": 1.853, "bond_order": 0.66, "charge": -0.89, "hydrogen_bonds_accepted": 1, "angle_from_the_leaving_atom": 104}]}, {"point": "saddle 1", "what": "Between the two ends of its descents, Ga6–Br10 forms.", "unstable_mode_per_cm": "35i", "that_mode_mostly_changes": ["Ga6–Br10"], "free_energy_at_25_C_kJ_per_mol": {"ωB97M-V": -26.0, "PBE0-D3(BJ)": -25.4, "r²SCAN-D4": -22.8, "LC-ωPBE-D3(BJ)": -23.0, "ωB97M-V in C-PCM": -37.8}, "energy_without_thermal_terms_by_ωB97M-V_kJ_per_mol": -92.2, "centre": "Ga6", "centre's_charge": 1.3, "centre's_neighbours": [{"atoms": "Ga6–N5", "group": "NH₂(Ga), which leaves", "length_ang": 1.962, "bond_order": 0.54, "charge": -0.95, "hydrogen_bonds_accepted": 0}, {"atoms": "Ga6–O7", "group": "OH", "length_ang": 1.84, "bond_order": 0.7, "charge": -0.89, "hydrogen_bonds_accepted": 1, "angle_from_the_leaving_atom": 121}, {"atoms": "Ga6–O8", "group": "OH", "length_ang": 1.858, "bond_order": 0.62, "charge": -0.86, "hydrogen_bonds_accepted": 1, "angle_from_the_leaving_atom": 109}, {"atoms": "Ga6–O9", "group": "OH₂", "length_ang": 1.967, "bond_order": 0.44, "charge": -0.72, "hydrogen_bonds_accepted": 0, "angle_from_the_leaving_atom": 102}, {"atoms": "Ga6–Br10", "group": "Br", "length_ang": 3.244, "bond_order": 0.22, "charge": -0.73, "hydrogen_bonds_accepted": 1, "angle_from_the_leaving_atom": 78}]}, {"point": "intermediate 1", "what": "an intermediate with the bond whole, and a new group other than water on the metal", "molecules": "Ga₂H₈NO₅Br + 4 H₂O", "free_energy_at_25_C_kJ_per_mol": {"ωB97M-V": -46.0, "PBE0-D3(BJ)": -53.6, "r²SCAN-D4": -47.3, "LC-ωPBE-D3(BJ)": -48.6, "ωB97M-V in C-PCM": -47.4}, "energy_without_thermal_terms_by_ωB97M-V_kJ_per_mol": -112.4, "centre": "Ga6", "centre's_charge": 1.16, "centre's_neighbours": [{"atoms": "Ga6–N5", "group": "NH₂(Ga), which leaves", "length_ang": 1.963, "bond_order": 0.55, "charge": -0.95, "hydrogen_bonds_accepted": 0}, {"atoms": "Ga6–O7", "group": "OH", "length_ang": 1.86, "bond_order": 0.61, "charge": -0.85, "hydrogen_bonds_accepted": 2, "angle_from_the_leaving_atom": 107}, {"atoms": "Ga6–O8", "group": "OH", "length_ang": 1.849, "bond_order": 0.66, "charge": -0.88, "hydrogen_bonds_accepted": 1, "angle_from_the_leaving_atom": 106}, {"atoms": "Ga6–Br10", "group": "Br", "length_ang": 2.387, "bond_order": 0.86, "charge": -0.39, "hydrogen_bonds_accepted": 0, "angle_from_the_leaving_atom": 108}]}, {"point": "saddle 2", "what": "Between the two ends of its descents, Ga6–N5 breaks.", "unstable_mode_per_cm": "96i", "that_mode_mostly_changes": ["N5–Ga6"], "free_energy_at_25_C_kJ_per_mol": {"ωB97M-V": 10.8, "PBE0-D3(BJ)": 10.1, "r²SCAN-D4": 9.9, "LC-ωPBE-D3(BJ)": 16.7, "ωB97M-V in C-PCM": -5.8}, "energy_without_thermal_terms_by_ωB97M-V_kJ_per_mol": -52.7, "centre": "Ga6", "centre's_charge": 1.14, "centre's_neighbours": [{"atoms": "Ga6–N5", "group": "NH₂(Ga), which leaves", "length_ang": 2.937, "bond_order": 0.12, "charge": -0.98, "hydrogen_bonds_accepted": 0}, {"atoms": "Ga6–O7", "group": "OH", "length_ang": 1.844, "bond_order": 0.68, "charge": -0.94, "hydrogen_bonds_accepted": 0, "angle_from_the_leaving_atom": 75}, {"atoms": "Ga6–O8", "group": "OH", "length_ang": 1.879, "bond_order": 0.58, "charge": -0.86, "hydrogen_bonds_accepted": 1, "angle_from_the_leaving_atom": 76}, {"atoms": "Ga6–O9", "group": "OH", "length_ang": 1.879, "bond_order": 0.58, "charge": -0.86, "hydrogen_bonds_accepted": 1, "angle_from_the_leaving_atom": 81}, {"atoms": "Ga6–Br10", "group": "Br", "length_ang": 2.437, "bond_order": 0.78, "charge": -0.45, "hydrogen_bonds_accepted": 0, "angle_from_the_leaving_atom": 177}]}, {"point": "the products' complex", "molecules": "GaH₇NO₃⁺ + GaH₃O₃Br⁻ + 3 H₂O", "free_energy_at_25_C_kJ_per_mol": {"ωB97M-V": -60.1, "PBE0-D3(BJ)": -66.2, "r²SCAN-D4": -64.9, "LC-ωPBE-D3(BJ)": -61.5, "ωB97M-V in C-PCM": -68.6}, "energy_without_thermal_terms_by_ωB97M-V_kJ_per_mol": -125.0, "centre": "Ga6", "centre's_charge": 1.15, "centre's_neighbours": [{"atoms": "Ga6–N5", "group": "NH₃(Ga), which leaves", "length_ang": 3.844, "bond_order": 0, "charge": -0.79, "hydrogen_bonds_accepted": 0}, {"atoms": "Ga6–O7", "group": "OH", "length_ang": 1.856, "bond_order": 0.62, "charge": -0.87, "hydrogen_bonds_accepted": 1}, {"atoms": "Ga6–O8", "group": "OH", "length_ang": 1.858, "bond_order": 0.64, "charge": -0.88, "hydrogen_bonds_accepted": 1}, {"atoms": "Ga6–O9", "group": "OH", "length_ang": 1.867, "bond_order": 0.59, "charge": -0.87, "hydrogen_bonds_accepted": 2}, {"atoms": "Ga6–Br10", "group": "Br", "length_ang": 2.387, "bond_order": 0.85, "charge": -0.4, "hydrogen_bonds_accepted": 0}]}], "barrier": {"at_25_C_kJ_per_mol": {"ωB97M-V": 56.8, "PBE0-D3(BJ)": 63.7, "r²SCAN-D4": 57.2, "LC-ωPBE-D3(BJ)": 65.2, "ωB97M-V in C-PCM": 41.6}, "range_over_the_methods_kJ_per_mol": 23.6, "that_range_as_percent_of_ωB97M-V's_barrier": 42, "by_ωB97M-V_it_runs": "from intermediate 1 to saddle 2", "its_parts_by_ωB97M-V_kJ_per_mol": {"energy_in_a_vacuum": 64.8, "the_continuum": -5.1, "zero_point_energy": -5.7, "thermal_enthalpy": -1.8, "minus_T_times_entropy": 4.5}, "the_same_rise_by_the_structures'_B3LYP-D4_kJ_per_mol": 69.4}, "rates": [{"celsius": 25, "barrier_by_ωB97M-V_kJ_per_mol": 56.8, "log10_of_the_rate_per_second_with_1_mol_per_L_of_etchant_with_its_parts_together": {"ωB97M-V": 2.8, "PBE0-D3(BJ)": 1.6, "r²SCAN-D4": 2.8, "LC-ωPBE-D3(BJ)": 1.4, "ωB97M-V in C-PCM": 5.5}}, {"celsius": 80, "barrier_by_ωB97M-V_kJ_per_mol": 57.3, "log10_of_the_rate_per_second_with_1_mol_per_L_of_etchant_with_its_parts_together": {"ωB97M-V": 4.4, "PBE0-D3(BJ)": 3.4, "r²SCAN-D4": 4.3, "LC-ωPBE-D3(BJ)": 3.1, "ωB97M-V in C-PCM": 6.6}}], "net_reaction": {"about": "That bond's reaction with the neutral reagent, between separate molecules in the continuum with no explicit water, each at 1 mol/L but for water, which is pure. The form of [OH][Ga]([OH])(<-[OH2])[NH][Ga]([OH])([OH])<-[OH2] that is used has NH₂(Ga)(Ga) and OH(Ga) in place of the named form's NH(Ga)(Ga) and OH₂(Ga), since none was found that is clearly lower by ωB97M-V. The form of [NH2][Ga]([OH])([OH])<-[OH2] that is used has NH₃(Ga) and OH(Ga) in place of the named form's NH₂(Ga) and OH₂(Ga), since none was found that is clearly lower by ωB97M-V. Against eight measured equilibria, ωB97M-V's net reactions are 28 kJ/mol (109%) too favourable for the four in which HF replaces a borate's OH, and 6 (47%) off on average for the rest.", "smiles": "Br + [OH][Ga]([OH])(<-[OH2])[NH][Ga]([OH])([OH])<-[OH2] >> [NH2][Ga]([OH])([OH])<-[OH2] + [OH][Ga]([OH])(<-[OH2])[Br]", "free_energy_at_25_C_kJ_per_mol": {"ωB97M-V": -84.9, "PBE0-D3(BJ)": -84.0, "r²SCAN-D4": -80.4, "LC-ωPBE-D3(BJ)": -81.8, "CCSD(T)": -86.0, "ωB97M-V in C-PCM": -74.8}, "energy_without_thermal_terms_by_ωB97M-V_kJ_per_mol": -73.1}, "starts_in_the_search": 12152, "series": ["M(OH)₂(H₂O)–NHM(OH)₂(H₂O), in which what changes is the element M", "Ga(OH)₂(H₂O)–NHGa(OH)₂(H₂O) with each etchant"], "structures_ang": {"the separate cluster": ["O -0.517 -1.581 -1.218", "Ga 0.485 -1.435 0.378", "O -0.716 -1.233 1.777", "O 1.844 -2.663 0.526", "N 1.234 0.393 0.251", "Ga -0.198 1.701 -0.057", "O -0.881 0.864 -1.710", "O -1.450 1.530 1.270", "O 0.253 3.384 -0.599", "H -0.039 -2.058 -1.913", "H -1.351 -1.961 1.838", "H 1.505 -3.556 0.693", "H -1.798 1.090 -1.943", "H 1.934 0.441 -0.496", "H -0.809 -0.175 -1.631", "H -1.407 0.604 1.590", "H 0.181 4.025 0.124", "H 1.729 0.631 1.117"], "the reactants' complex": ["O -0.907 0.983 -3.181", "Ga -0.529 0.524 -1.447", "O 0.947 1.977 -1.267", "O -1.511 1.360 0.023", "N 0.688 -0.844 -0.751", "Ga 0.732 -1.101 1.210", "O 2.426 -0.678 1.830", "O -0.414 0.182 1.957", "O 0.095 -2.823 1.459", "Br -0.774 4.495 -0.141", "O -2.099 -0.823 -1.526", "O 2.947 1.551 0.404", "O -2.372 -2.579 0.399", "H -0.277 1.642 -3.506", "H 0.561 2.851 -1.011", "H -1.366 2.344 0.077", "H 0.446 -1.743 -1.179", "H 1.644 -0.635 -1.061", "H 3.077 -1.364 1.621", "H -1.139 0.941 0.900", "H 0.109 -3.098 2.388", "H 1.689 1.806 -0.606", "H -2.129 -1.334 -2.350", "H -2.199 -1.489 -0.771", "H -1.037 -0.208 2.589", "H 3.039 2.288 1.027", "H 2.812 0.742 0.971", "H -2.961 -2.239 1.090", "H -1.497 -2.730 0.852"], "saddle 1": ["O 3.632 0.346 -0.528", "Ga 1.989 -0.437 -0.337", "O 2.039 -2.079 0.483", "O 1.223 -0.645 -2.114", "N 0.641 0.610 0.634", "Ga -1.229 0.425 0.072", "O -2.505 1.631 0.623", "O -1.274 -0.362 -1.611", "O -1.863 -1.045 1.215", "Br -0.334 3.174 -1.399", "O -0.094 -2.814 1.871", "O 1.731 1.577 -3.401", "O -3.259 0.455 2.958", "H 3.585 1.154 -1.060", "H 2.548 -2.749 0.002", "H 1.454 0.149 -2.695", "H 0.203 -0.628 -2.029", "H 0.884 1.604 0.546", "H -2.292 2.510 0.269", "H -1.828 -1.158 -1.616", "H -2.344 -0.686 2.009", "H -1.174 -1.731 1.516", "H 0.710 0.383 1.633", "H 0.154 -2.772 2.807", "H 0.736 -2.578 1.364", "H 1.111 2.148 -2.887", "H 1.415 1.622 -4.318", "H -2.780 0.771 3.740", "H -3.079 1.125 2.254"], "intermediate 1": ["O -0.626 -2.936 -0.114", "Ga -0.242 -1.268 -0.807", "O -0.129 -1.068 -2.629", "O 1.474 -0.933 -0.025", "N -1.544 0.065 -0.188", "Ga -1.001 1.816 0.515", "O 0.189 2.558 -0.706", "O -0.299 1.489 2.194", "O -0.684 -2.762 2.584", "Br -2.939 3.202 0.654", "O -0.400 1.608 -3.264", "O 2.511 1.272 -0.901", "O 1.163 -0.727 2.502", "H -1.442 -3.305 -0.486", "H 0.605 -1.567 -3.019", "H 1.426 -0.857 1.002", "H -2.185 0.233 -0.972", "H -2.116 -0.385 0.536", "H 0.275 3.519 -0.617", "H 0.019 2.292 2.634", "H -0.350 -3.591 2.957", "H -0.693 -2.901 1.599", "H 0.507 -1.454 2.646", "H 2.736 1.207 -1.842", "H -0.281 0.644 -3.099", "H 1.677 1.820 -0.864", "H 1.930 -0.096 -0.378", "H 0.624 0.110 2.479", "H -0.207 2.016 -2.391"], "saddle 2": ["O 0.653 -0.163 2.734", "Ga -0.430 -0.197 1.248", "O 0.098 1.407 0.315", "O 0.151 -1.641 0.097", "N -2.290 -0.227 1.063", "Ga -2.637 -0.113 -1.851", "O -4.341 0.049 -1.165", "O -1.763 -1.751 -1.567", "O -1.527 1.385 -1.619", "Br -3.015 -0.124 -4.258", "O 2.404 -1.176 -1.165", "O 3.202 0.613 2.384", "O 2.703 1.334 -0.137", "H 0.523 -0.928 3.314", "H 1.067 1.460 0.066", "H 1.035 -1.495 -0.369", "H -2.700 -1.108 1.380", "H -2.743 0.517 1.599", "H -4.250 0.034 -0.200", "H -0.572 -1.753 -0.633", "H -1.183 1.704 -2.467", "H -0.491 1.466 -0.534", "H 2.637 -0.261 -0.871", "H 3.143 -1.735 -0.878", "H -1.551 -2.188 -2.405", "H 2.270 0.317 2.576", "H 3.380 1.324 3.018", "H 3.217 2.082 -0.475", "H 3.008 1.166 0.798"], "the products' complex": ["O 0.296 -2.541 -0.890", "Ga 0.606 -0.975 -1.802", "O 1.294 -1.027 -3.496", "O 1.750 0.026 -0.638", "N -1.037 0.123 -1.913", "Ga -0.578 1.449 1.665", "O 0.928 0.364 1.715", "O -0.009 2.969 0.760", "O -1.919 0.532 0.745", "Br -1.341 1.982 3.863", "O -1.613 -2.176 1.035", "O 1.671 2.556 -1.257", "O 0.215 -1.969 3.037", "H 0.117 -3.281 -1.490", "H 2.065 -1.611 -3.557", "H 1.422 0.091 0.356", "H -1.429 0.302 -0.961", "H -0.849 1.032 -2.348", "H 0.761 -0.472 2.210", "H -0.731 3.589 0.581", "H -2.798 0.926 0.846", "H -1.763 -0.336 -2.472", "H 0.848 -2.697 2.947", "H 2.475 3.070 -1.093", "H -1.804 -1.210 0.947", "H 1.043 2.791 -0.513", "H 1.830 0.993 -0.931", "H -0.481 -2.144 2.348", "H -0.968 -2.357 0.306"]}, "run_times": ["search by a learned potential (OrbMol-v2) plus a model of solvation (29 atoms): 1,018 s on 32 vCPUs (AMD EPYC).", "convergence of saddles, with the descents to their ends, by B3LYP-D4 in C-PCM water, in PySCF, 6 runs (29 atoms): 465 to 1,588 s each on 16 vCPUs (AMD EPYC, Intel Xeon).", "relaxation of the lowest candidates by B3LYP-D4 in C-PCM water, in PySCF, 4 runs (29 atoms): 521 to 746 s each on 16 vCPUs (AMD EPYC).", "search by a learned potential (OrbMol-v2) plus a model of solvation, 11 runs (11 to 29 atoms): 32 to 1,097 s each on 16 vCPUs (AMD EPYC, Intel Xeon).", "vibrations by B3LYP-D4 in C-PCM water, in PySCF, 7 runs (29 atoms): 787 to 1,428 s each on 32 vCPUs (AMD EPYC, Intel Xeon).", "def2-TZVPD single points in PySCF, in four functionals in SMD water, and in ωB97M-V also in C-PCM and a vacuum, 9 runs (29 atoms): 692 to 1,284 s each on 8 vCPUs (AMD EPYC, Intel Xeon).", "relaxation of the lowest candidates by B3LYP-D4 in C-PCM water, in PySCF (18 atoms): 242 s on 8 vCPUs (Intel Xeon).", "vibrations by B3LYP-D4 in C-PCM water, in PySCF (18 atoms): 504 s on 16 vCPUs (AMD EPYC).", "relaxation of the lowest candidates by B3LYP-D4 in C-PCM water, in PySCF, 4 runs (2 to 11 atoms): 16 to 157 s each on 4 vCPUs (AMD EPYC, Intel Xeon).", "vibrations by B3LYP-D4 in C-PCM water, in PySCF, 4 runs (2 to 11 atoms): 7 to 268 s each on 4 vCPUs (AMD EPYC, Intel Xeon).", "search by a learned potential (OrbMol-v2) plus a model of solvation, 2 runs (2 to 9 atoms): 18 to 193 s each on 4 vCPUs (AMD EPYC).", "def2-TZVPD single points in PySCF, in four functionals in SMD water, and in ωB97M-V also in C-PCM and a vacuum, 5 runs (2 to 18 atoms): 16 to 418 s each on 4 vCPUs (AMD EPYC, Intel Xeon)."]}